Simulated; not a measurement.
{"material": "amorphous Zn₃₈Sn₃₇In₂₅ oxide", "nominal_atomic_percent": {"In": 10.02, "O": 59.92, "Sn": 14.83, "Zn": 15.23}, "how_its_cells_were_made": "The learned potential PET-MAD-S 1.6 cooled 6 melts of about 100 atoms (starting temperature 3000 to 3700 K) at 67 to 81 K/ps, with its pressure corrected to DFT's, to 45% of their starting temperature, and then to 300 K in a few ps. VASP, in r²SCAN+rVV10 without spin, then relaxed each glass's atoms and volume at 0 K. Springs kept the hot anions from pairing. So fast a quench leaves more disorder than a real glass has, and the composition may really crystallise or unmix.", "cell": "Number 4 of 6. One cell's values scatter about the glass's.", "atoms_in_the_cell": {"In": 10, "O": 60, "Sn": 15, "Zn": 15}, "structure": {"method": "A learned potential's quench, last relaxed in r²SCAN+rVV10 by our DFT code.", "cubic_cell_side_angstrom": 10.832, "positions_angstrom": {"In": [[8.15, 4.47, 10.46], [8.65, 2.27, 2.09], [2.81, 2.36, 0.0], [6.4, 0.15, 3.8], [7.2, 9.14, 7.12], [9.74, 6.91, 1.96], [7.25, 5.85, 7.39], [1.66, 10.15, 8.95], [10.16, 7.47, 7.0], [6.62, 4.83, 3.04]], "O": [[9.64, 3.84, 9.16], [1.56, 4.25, 7.13], [5.56, 6.74, 3.68], [3.92, 8.47, 0.39], [7.26, 1.27, 5.49], [0.78, 9.01, 10.55], [8.92, 8.52, 5.7], [5.22, 1.84, 7.8], [6.62, 3.96, 6.96], [6.9, 7.73, 1.16], [2.06, 2.12, 3.8], [4.6, 3.29, 10.32], [3.59, 2.68, 5.96], [10.75, 0.64, 9.21], [3.04, 0.34, 10.12], [8.38, 7.47, 8.23], [2.41, 10.13, 2.19], [4.44, 0.49, 4.53], [3.24, 8.27, 5.05], [0.81, 9.06, 4.5], [6.24, 8.78, 9.08], [8.22, 6.17, 3.31], [10.06, 9.05, 2.21], [10.05, 0.29, 5.73], [10.8, 6.32, 3.65], [8.78, 9.23, 10.31], [2.42, 0.08, 7.04], [7.27, 2.55, 9.68], [0.61, 1.02, 0.89], [0.22, 9.25, 7.64], [6.62, 5.76, 9.51], [2.96, 5.69, 9.65], [4.81, 3.86, 3.41], [1.27, 3.25, 9.84], [2.29, 3.95, 1.41], [4.84, 5.73, 1.26], [9.74, 3.57, 0.91], [10.71, 3.45, 5.29], [6.49, 7.33, 6.15], [7.77, 9.49, 3.72], [7.0, 3.83, 1.24], [9.82, 0.95, 3.33], [9.24, 5.51, 6.43], [5.2, 9.83, 6.82], [4.11, 1.57, 1.55], [5.07, 9.59, 2.59], [7.89, 0.14, 8.05], [2.89, 7.07, 2.58], [4.09, 5.75, 6.92], [2.75, 8.27, 8.17], [8.88, 0.95, 0.34], [0.74, 6.58, 0.82], [1.24, 6.91, 6.21], [8.39, 3.48, 3.89], [9.02, 6.42, 0.01], [6.73, 1.5, 2.3], [0.32, 6.16, 8.5], [2.46, 5.15, 4.34], [9.12, 2.55, 7.06], [5.79, 0.25, 10.78]], "Sn": [[7.5, 7.63, 10.13], [10.41, 4.2, 7.41], [4.06, 10.44, 0.89], [9.75, 9.76, 4.22], [5.94, 2.2, 0.47], [1.66, 7.15, 4.26], [3.42, 5.04, 2.53], [9.16, 1.98, 5.1], [10.19, 10.21, 0.53], [10.43, 2.28, 10.35], [1.9, 3.45, 5.26], [5.09, 7.65, 1.89], [2.34, 6.22, 7.84], [7.19, 2.08, 7.65], [4.2, 0.73, 6.54]], "Zn": [[4.0, 2.1, 3.47], [10.71, 7.27, 10.01], [4.7, 3.87, 6.98], [9.53, 5.07, 4.44], [1.46, 5.0, 10.78], [4.67, 7.03, 5.51], [7.4, 7.66, 4.34], [2.04, 8.1, 1.0], [7.48, 10.7, 9.99], [3.42, 9.72, 3.79], [9.85, 10.83, 7.62], [4.51, 8.76, 8.42], [1.79, 9.2, 6.3], [1.19, 0.87, 2.7], [4.76, 5.23, 10.16]]}}, "density": {"method": "The volume that VASP's r²SCAN+rVV10 gave after the learned potential's quench.", "known_error": "It was 4% from the measured density (root mean square) in 45 oxide glasses and dense films.", "g_per_cm3": 6.36}, "thermal_conductivity": {"method": "Calculated by the harmonic theory of Allen and Feldman, in r²SCAN+rVV10 without spin, by our plane-wave PAW DFT code. That relaxed the cell's atoms again at its volume, to 0.003 eV/Å, and found its force constants by perturbation theory, at 500 eV and Γ. They were interpolated to 4×4×4 wavevectors, with the long-ranged forces of the Born charges. A mode's diffusivity sums its couplings to the others by the heat flux, and we gave that sum's delta function a Gaussian's standard deviation of 1 meV, which is four spacings of the lower half of the modes. The modes have Bose–Einstein statistics, and the structure is frozen at every temperature. Anharmonicity, the long free paths of sound waves, any electrons' heat and a film's interfaces are left out.", "known_error": "It usually reads low, and it failed its check on films. For about 55 bulk oxide glasses at room temperature, it gave a median 0.8 of the measured value, and 0.65 to 1.1 for eight in ten. About a quarter of those were measured as diffusivities, which we multiplied by our own heat capacities. For 19 oxide and nitride films the median was 0.8 too, but that range was 0.5 to 1.6, and it predicted the changes between one laboratory's films no better than assuming none. In–Zn and In–Ga–Zn oxides read 0.45 to 0.75, and no oxide of Hf or Zr could be checked. Other temperatures are nearly unchecked, and the cold values can be much lower still, as Si₃N₄'s was at 100 K.", "at_300_k_w_per_m_k": 0.771, "along_x_y_and_z_at_300_k_w_per_m_k": [0.779, 0.811, 0.722], "by_temperature_w_per_m_k": {"100 K": 0.43, "150 K": 0.567, "200 K": 0.661, "250 K": 0.726, "300 K": 0.771, "400 K": 0.824, "500 K": 0.854, "600 K": 0.871}}, "dielectric_response": {"method": "Perturbation theory in r²SCAN+rVV10 by our DFT code, on a shifted 2×2×2 mesh, with the ions' part from the harmonic modes at Γ. One soft mode can dominate that part in a cell.", "known_error": "These weren't themselves checked against measurements. In 356 oxide cells both constants were a median 2% above those of a method in VASP, whose static constant erred by about 25% against measured oxides. That one was 1.6 to 1.8 times too high for five of nine films with much La or Zr, and only 0.4 to 0.6 of the four highest measured constants, those of Nb₂O₅, SrTa₂O₆, LaLuO₃ and a bismuth borate.", "electronic_dielectric_constant": 4.27, "static_dielectric_constant": 14.0, "mean_born_charges_e": {"In": 3.26, "O": -2.08, "Sn": 3.98, "Zn": 2.18}}, "run_times": ["r²SCAN+rVV10 relaxation, perturbation theory with a field and Allen–Feldman sums in our DFT code (100 atoms): 678 s on 16 vCPUs (AMD EPYC)."]}